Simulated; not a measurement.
{"formula": "SrSnF6", "space_group": "P312", "property": "band gap under pressure", "method": {"name": "r²SCAN, from cells of slightly less and more volume with the shape and atoms relaxed, at 0 K", "program": "dft", "known_error": "In our tests of r²SCAN on nine mostly stiff crystals without moments, the gap's dE/d ln V was on average 1.0 eV from the measured one and its dE/dP 7 meV per GPa, though a soft crystal's error per GPa can be many times that."}, "notes": ["The slopes leave out spin–orbit coupling, which can change them.", "The remaining notes are on the crystal's structure and ground state.", "The gap of a halide in r²SCAN is typically 25 to 35% too narrow, by our tests."], "caution": "Some of these results are doubtful; see the notes after them.", "structure": {"cell": {"a": 5.448, "c": 5.323}, "sites": [["Sr", "1a", 0, 0, 0], ["Sn", "1d", "1/3", "2/3", 0.5], ["F", "6l", 0.0453, 0.3707, 0.2809]], "relaxed_in": "r²SCAN", "starting_structure": "a calculated one from the Alexandria database"}, "values": {"gap_slope_with_pressure_meV_per_GPa": 41.6, "gap_slope_with_log_volume_eV": -0.93, "least_direct_gap_slope_with_log_volume_eV": -1.0, "hydrostatic_bulk_modulus_GPa": 22.4}, "ground_state": {"method": "r²SCAN", "program": "dft", "energy_above_hull_meV_per_atom": 20, "band_gap_eV": 6.6, "band_gap_with_spin_orbit_eV": 6.59, "magnetic_order": "none"}, "notes_on_the_results": {"notes": ["With 2% less and more volume (steps of 0.02 in ln V), and the shape and atoms relaxed, the pressure changes by +0.46 and −0.44 GPa, which is a bulk modulus of 22.4 GPa. Each 1% of volume changes a by 0.57% and c by −0.13%.", "The r²SCAN gap changes by +15 meV when squeezed and by −22 meV when stretched, so dE/d ln V is −0.93 eV and dE/dP is 41.6 meV per GPa.", "The least direct gap changes by +16 meV when squeezed and by −24 meV when stretched, so its dE/d ln V is −1.00 eV and its dE/dP is 44.7 meV per GPa.", "A slope of under 1 eV in the volume is within the method's error, so even its sign is unsure.", "The remaining notes are on the crystal's structure and ground state.", "The crystal lies 20 meV per atom above another structure of this formula, one from our own calculations in space group P4_2/m."]}, "run_times": {"this_property": ["r²SCAN relaxation in a fixed cell, 5 runs (8 atoms, 7×7×7 k-mesh): from 4 s (1 step) to 10 s (4 steps) on 16 vCPUs, summing to 34 s.", "r²SCAN single point with band energies, 3 runs (8 atoms, bands at 40 k-points): from 5 s (81 k-points) to 23 s (80 k-points) on 4 vCPUs, summing to 33 s.", "Together these used 11 vCPU-minutes."]}}